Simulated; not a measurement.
{"formula": "Ni4Sn3Sb9", "space_group": "Cm", "property": "electric field gradients and quadrupole couplings", "method": {"name": "r²SCAN", "program": "our DFT code", "known_error": "In our tests on 74 crystals, 83 quadrupole couplings of various elements lay typically 10% from the measured ones, and within 25% four times in five, though small ones can be far off."}, "notes": ["The gradients are for atoms at rest. Vzz is the tensor's principal value of largest size. A coupling is the size of eQVzz/h, for the isotope's tabulated quadrupole moment Q (Stone, IAEA, INDC(NDS)-0833, 2021). A site's number counts its element's sites in the structure's order.", "Spin–orbit coupling is left out, which can move the gradients at and beside Sn and Sb. In our tests it moved some heavy elements' by next to nothing, and Bi's in Bi₂Se₃ by over half.", "The remaining notes are on the crystal's structure and ground state.", "r²SCAN puts grey tin, the reference for Sn, about 0.1 eV per atom too far below white tin, the metal (against the real difference in Mehl et al., arXiv:2010.07168). So a metal's formation energy can be about 0.1 eV too high for each Sn atom, as our fit to measured intermetallics also finds, with a wide scatter. That changes its energy above the hull only where elemental Sn is a competing phase."], "caution": "Some of these results are doubtful; see the notes after them.", "structure": {"cell": {"a": 12.875, "b": 9.233, "c": 9.091, "beta": 134.96}, "sites": [["Ni", "4b", 0, 0.2469, 0], ["Ni", "4b", 0.0024, 0.2503, 0.5054], ["Sn", "2a", 0.5858, 0, 0.1772], ["Sn", "2a", 0.5839, 0, 0.4915], ["Sn", "2a", 0.9148, 0, 0.5074], ["Sb", "2a", 0.9115, 0, 0.8187], ["Sb", "4b", 0.0938, 0.3369, 0.8455], ["Sb", "4b", 0.2505, 0.1582, 0.6695], ["Sb", "4b", 0.252, 0.1594, 0.3381], ["Sb", "4b", 0.4115, 0.3355, 0.1646]], "relaxed_in": "r²SCAN", "starting_structure": "a calculated one from the Materials Project"}, "values": {"sites": {"Ni1": {"Vzz_1e21_V_per_m2": -2.33, "asymmetry": 0.76, "isotope": "61Ni", "quadrupole_coupling_size_MHz": 9.14, "highest_NQR_line_MHz": 4.99}, "Ni2": {"Vzz_1e21_V_per_m2": -3.01, "asymmetry": 0.51, "isotope": "61Ni", "quadrupole_coupling_size_MHz": 11.8, "highest_NQR_line_MHz": 6.14}, "Sn1": {"Vzz_1e21_V_per_m2": -3.13, "asymmetry": 0.94}, "Sn2": {"Vzz_1e21_V_per_m2": 10.8, "asymmetry": 0.6}, "Sn3": {"Vzz_1e21_V_per_m2": -7.42, "asymmetry": 0.73}, "Sb1": {"Vzz_1e21_V_per_m2": -1.18, "asymmetry": 0.68, "Vzz_axis": "along b", "isotope": "121Sb", "quadrupole_coupling_size_MHz": 15.5, "highest_NQR_line_MHz": 4.32}, "Sb2": {"Vzz_1e21_V_per_m2": -12.1, "asymmetry": 0.67, "Vzz_axis": "along c", "isotope": "121Sb", "quadrupole_coupling_size_MHz": 159, "highest_NQR_line_MHz": 44.4}, "Sb3": {"Vzz_1e21_V_per_m2": -11.6, "asymmetry": 0.72, "Vzz_axis": "at 24° to its shortest bond (to Ni)", "isotope": "121Sb", "quadrupole_coupling_size_MHz": 152, "highest_NQR_line_MHz": 42.1}, "Sb4": {"Vzz_1e21_V_per_m2": -11.8, "asymmetry": 0.55, "Vzz_axis": "at 25° to its shortest bond (to Ni)", "isotope": "121Sb", "quadrupole_coupling_size_MHz": 155, "highest_NQR_line_MHz": 44.3}, "Sb5": {"Vzz_1e21_V_per_m2": -12.2, "asymmetry": 0.6, "Vzz_axis": "along c", "isotope": "121Sb", "quadrupole_coupling_size_MHz": 160, "highest_NQR_line_MHz": 45.4}}}, "ground_state": {"method": "r²SCAN", "program": "our DFT code", "energy_above_hull_meV_per_atom": 18, "magnetic_order": "none"}, "notes_on_the_results": {"notes": ["By Löwdin's projections, Sb2's p orbital along the axis of Vzz holds 1.17 electrons, and the two across it 1.05 each on average; Sb4's p orbital along the axis of Vzz holds 1.17 electrons, and the two across it 1.05 each on average; Sb5's p orbital along the axis of Vzz holds 1.17 electrons, and the two across it 1.04 each on average. These counts move charge from anions to cations, so they compare only between sites with like neighbours, and to about 0.03 electron. In our tests an imbalance of under 0.2 electron followed the gradient poorly.", "The gradient at Ni1 and Ni2 is less sure than the known error says. In our repeats of gradients over 0.3 × 10²¹ V/m² that passed our other checks, our DFT code's and VASP's sizes differed by over a quarter at 17 of 48 sites of Ni and 12 of 44 of Ir, against 4% of all others.", "At Ni1, Ni2, Sn1, Sn2 and Sn3, a coarser mesh of k-points may change the gradient by up to a quarter, or by 0.04 × 10²¹ V/m² where it is small.", "Where the asymmetry is near 1, Vzz's sign and axis say little."]}, "run_times": {"this_property": ["Our DFT code, r²SCAN single point with electric field gradients, 2 runs (16 atoms): 51 s (500 k-points) and 76 s (256 k-points) on 16 vCPUs.", "Our DFT code, r²SCAN single point (16 atoms, 256 k-points): 81 s on 16 vCPUs (Intel Xeon).", "Together these used 55 vCPU-minutes."]}}